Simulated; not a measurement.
{"formula": "FeIrPt2", "space_group": "Cmmm", "property": "Mössbauer parameters", "of": {"nucleus": "193Ir"}, "method": {"name": "r²SCAN", "program": "dft", "known_error": "These runs use the DFT code's usual PAW data, as the ground state did."}, "notes": ["The hyperfine field rests on the calculated magnetic order, leaves out its orbital and dipolar parts, which can be as large, and isn't given as a value. It has hardly been tested at this nucleus, and may be several times off.", "Spin–orbit coupling is left out, which can move the gradients at and beside Ir and Pt. In our tests it moved some heavy elements' by next to nothing, and Bi's in Bi₂Se₃ by over half.", "The gradients are those of the magnetic state, whose order, uneven filling of the orbitals or slight distortion can give a site a gradient or an asymmetry that the structure's symmetry forbids.", "The remaining notes are on the crystal's structure and ground state.", "r²SCAN puts the magnetic metals Cr, Fe and Co too low in energy beside many of their compounds, so one that has been made can seem unstable, most of all where that element is among its competing phases.", "r²SCAN can give a metal moments that are too large, or that the real one lacks, and can choose the wrong order."], "values": {"sites": {"Ir": {"isomer_shift_mm_per_s": -0.28, "quadrupole_splitting_mm_per_s": 0.5, "Vzz_1e21_V_per_m2": 3.01, "asymmetry": 0.67, "Vzz_axis": "along c (towards a neighbouring Ir)", "contact_hyperfine_field_T": null}}}, "structure": {"cell": {"a": 5.424, "b": 7.797, "c": 2.725}, "sites": [["Fe", "2a", 0, 0, 0], ["Ir", "2b", 0.5, 0, 0], ["Pt", "4f", 0.25, 0.25, 0.5]], "relaxed_in": "r²SCAN", "starting_structure": "a calculated one from the Alexandria database"}, "ground_state": {"method": "r²SCAN", "program": "dft", "energy_above_hull_meV_per_atom": 70, "magnetic_order": "ferromagnetic"}, "notes_on_the_results": {"notes": ["The parameters are for atoms at rest. Velocities are for the γ ray of 73 keV. The splitting has the sign of eQVzz, for the ground level's tabulated quadrupole moment Q of +751 mb (Stone, IAEA, INDC(NDS)-0833, 2021).", "At Ir the calculation gives a contact hyperfine field of −23.8 T, counted as positive along the crystal's net spin moment.", "By Löwdin's projections in the DFT code, Ir's d orbitals hold 7.99 electrons, and dxy + dx²−y² − (dxz + dyz)/2 − dz² is +0.13, with z along the axis of Vzz. These counts move charge from anions to cations, so they compare only between sites with like neighbours, and to about 0.03 electron. A positive imbalance makes Vzz more positive, but uneven p orbitals, which aren't counted, often outweigh it.", "The isomer shift is against Ir metal, from the density at the nucleus by a straight line that is fitted to the measured shifts of 7 sites. So few sites make the known error itself unsure, and five of them are complex ions, which we calculated in salts of our own choice."]}, "run_times": {"this_property": ["r²SCAN single point with electric field gradients (4 atoms, 17,400 k-points, spin-polarised): 75 s on 16 vCPUs (Intel Xeon).", "r²SCAN single point with electric field gradients on a coarser k-mesh as a check (4 atoms, 6,750 k-points, spin-polarised): 72 s on 16 vCPUs (Intel Xeon).", "r²SCAN single point (4 atoms, 3,456 k-points, spin-polarised): 40 s on 16 vCPUs (AMD EPYC).", "Together these used 50 vCPU-minutes."]}}